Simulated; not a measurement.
{"material": "Ga on 4H-SiC(0001)", "family": "contacts to silicon carbide", "design": {"semiconductor": "4H-SiC", "face": "(0001)", "contact": "Ga"}, "name": "Ga on 4H-SiC(0001)", "semiconductor": "4H-SiC", "semiconductor_face": "(0001)", "contact": "Ga", "contact_structure": "α-gallium", "contact_space_group": "Cmce", "spin": "none, so any magnetic order is left out", "terminating_element": null, "segregated_element": null, "method": "Periodic cells of alternating semiconductor and contact, each with two interfaces and its own orientation of the contact, which takes the strain. The learned potential PET-MAD chose each cell's endings and arrangement. Our DFT code then relaxed all but the semiconductor's middle in r²SCAN (PAW, 480 eV). A barrier joins r²SCAN's Fermi level to the bulk's HSE06 band edges through the electrostatic potential in that middle, with spin–orbit coupling in the valence edge. It is the named face's, and the interface energy is the mean of that face's and the opposite one's. The interface energy is against the bulk semiconductor and the strained contact, whose strain energy is the learned potential's, at the chemical potentials given, and against the pure element for any added atoms. A relaxation has settled once its forces are under 0.12 eV/Å and the next step promises under 0.03 eV, or once they are under 0.35 eV/Å and two steps have gained under 0.03 eV.", "check_against_measurements": {"summary": "This method failed its comparison with measurements on such contacts. Against 8 published barriers of cleanly laid or reacted contacts on bare 6H-SiC, it was 0.39 eV off (root mean square), and 0.18 eV too high on average. Seven more, on oxygen-covered 3C-SiC, were 0.71 eV too low. Over all 15, the difference between two contacts was 0.51 eV off, which is worse than the 0.41 eV of predicting none, and had the right sign in only 12 of 23 pairs that differ by 0.2 eV or more. Most compounds, and interface energies, are unchecked. The calculated gaps are 0.11 to 0.14 eV under the measured ones in Hara's thesis (Kyoto University). So these values are this method's, and aren't known to be a real contact's.", "properties": {}}, "notes": ["on this polar face the barrier is rough, as the potential's slope in the semiconductor's middle is followed in a straight line to the face", "every interface is clean and at 0 K; the search lets the outer 3 to 4 Å of each crystal mix, which for a reactive metal can take up most or all of the contact, as that may be only 11 Å thick", "the search is short and can miss the lowest arrangement, and the barriers have no image lowering or band bending", "the k-mesh is shifted to leave out the zone's centre, so states at a band's very edge aren't sampled; a negative barrier means that the Fermi level lies in the band, and its size is rough", "VASP supplied the band edges' small steps from the k-mesh to the true extrema, and the spin–orbit shift", "the search could add or remove outer atoms, so the element that meets the contact needn't be the one that usually ends this face"], "caution": "Some of these results are doubtful; see the notes after them.", "electron_barrier_eV": 1.28, "hole_barrier_eV": 1.86, "hse06_band_gap_eV": 3.14, "interface_energy_J_per_m2": 1.42, "values_are": "means over the cells", "cells_without_a_result": 0, "barrier_standard_error_eV": 0.16, "barrier_standard_error_is": "from the 0.27 eV by which such a contact's cells usually scatter", "chemical_potentials_against_the_elements_eV": {"Si": -0.36, "C": -0.36, "Ga": 0.0}, "cells": [{"contact_face": "(100)", "contact_strains_percent": [5.2, 2.0], "area_angstrom2": 73.7, "formula": "C81Ga56Si81", "electron_barrier_eV": 1.26, "hole_barrier_eV": 1.88, "interface_energy_J_per_m2": 1.44, "rough_electron_barrier_at_the_opposite_face_eV": 2.02, "k_mesh": [4, 4, 1], "largest_force_eV_per_angstrom": 0.1, "relaxation_settled": true, "thickest_mixed_layer_angstrom": 0.0, "contact_atoms": 56, "contact_atoms_over_3.6_angstrom_from_the_semiconductors": 38, "structure_from_the_learned_potential": {"lattice_angstrom": [[9.227, 0.0, 0.0], [-4.614, 7.991, 0.0], [-4.518, 0.835, 37.387]], "species": ["Ga", "Ga", "Ga", "Ga", "Ga", "Ga", "Ga", "Ga", "Ga", "Ga", "Ga", "Ga", "Ga", "Ga", "Ga", "Ga", "C", "C", "C", "C", "C", "C", "C", "C", "C", "Si", "Si", "Si", "Si", "Si", "Si", "Si", "Si", "Si", "C", "C", "C", "C", "C", "C", "C", "C", "C", "Si", "Si", "Si", "Si", "Si", "Si", "Si", "Si", "Si", "C", "C", "C", "C", "C", "C", "C", "C", "C", "Si", "Si", "Si", "Si", "Si", "Si", "Si", "Si", "Si", "C", "C", "C", "C", "C", "C", "C", "C", "C", "Si", "Si", "Si", "Si", "Si", "Si", "Si", "Si", "Si", "C", "C", "C", "C", "C", "C", "C", "C", "C", "Si", "Si", "Si", "Si", "Si", "Si", "Si", "Si", "Si", "C", "C", "C", "C", "C", "C", "C", "C", "C", "Si", "Si", "Si", "Si", "Si", "Si", "Si", "Si", "Si", "C", "C", "C", "C", "C", "C", "C", "C", "C", "Si", "Si", "Si", "Si", "Si", "Si", "Si", "Si", "Si", "C", "C", "C", "C", "C", "C", "C", "C", "C", "Si", "Si", "Si", "Si", "Si", "Si", "Si", "Si", "Si", "C", "C", "C", "C", "C", "C", "C", "C", "C", "Si", "Si", "Si", "Si", "Si", "Si", "Si", "Si", "Si", "Ga", "Ga", "Ga", "Ga", "Ga", "Ga", "Ga", "Ga", "Ga", "Ga", "Ga", "Ga", "Ga", "Ga", "Ga", "Ga", "Ga", "Ga", "Ga", "Ga", "Ga", "Ga", "Ga", "Ga", "Ga", "Ga", "Ga", "Ga", "Ga", "Ga", "Ga", "Ga", "Ga", "Ga", "Ga", "Ga", "Ga", "Ga", "Ga", "Ga"], "cartesian_positions_angstrom": [[4.735, 5.639, -14.592], [-1.468, 5.391, -14.636], [1.081, 6.36, -14.138], [1.64, 1.03, -14.148], [3.105, 3.448, -14.054], [8.191, 1.274, -14.126], [4.449, 0.844, -14.004], [1.808, 8.182, -12.409], [1.19, 2.873, -12.38], [-1.702, 7.646, -12.345], [-1.629, 2.891, -12.334], [3.02, 5.481, -12.414], [4.957, 2.829, -12.37], [4.713, 7.678, -12.384], [-0.152, 5.093, -12.33], [6.22, 5.239, -12.352], [1.516, 2.661, -10.4], [6.171, 0.019, -10.405], [-1.538, 7.972, -10.38], [4.616, 2.668, -10.386], [-4.605, 7.966, -10.376], [7.687, 2.669, -10.329], [3.061, 5.327, -10.386], [-0.009, 5.33, -10.335], [-3.074, 5.324, -10.328], [3.069, 1.774, -9.847], [0.012, 7.112, -9.807], [-0.006, 1.759, -9.794], [6.149, 1.784, -9.764], [1.532, 4.435, -9.779], [3.077, 7.102, -9.78], [-3.072, 7.096, -9.748], [4.604, 4.439, -9.783], [-1.542, 4.44, -9.73], [3.071, 1.773, -7.913], [0.007, 7.108, -7.892], [-0.001, 1.767, -7.883], [6.148, 1.774, -7.867], [1.538, 4.434, -7.877], [3.074, 7.1, -7.88], [-3.074, 7.101, -7.861], [-1.538, 4.439, -7.846], [4.606, 4.44, -7.878], [4.607, 0.89, -7.257], [1.536, 6.213, -7.252], [1.54, 0.89, -7.254], [7.689, 0.884, -7.247], [0.002, 3.543, -7.245], [3.075, 3.543, -7.258], [-1.53, 6.219, -7.242], [6.145, 3.551, -7.241], [4.612, 6.213, -7.243], [1.536, 6.215, -5.352], [4.609, 0.888, -5.354], [3.074, 3.549, -5.355], [4.612, 6.215, -5.346], [7.687, 0.888, -5.348], [6.15, 3.552, -5.345], [-1.536, 6.218, -5.345], [1.54, 0.89, -5.352], [0.0, 3.549, -5.347], [3.073, 7.103, -4.728], [6.148, 1.775, -4.729], [4.61, 4.438, -4.728], [-3.076, 7.105, -4.729], [0.0, 1.774, -4.728], [-1.538, 4.44, -4.728], [0.0, 7.105, -4.728], [3.074, 1.776, -4.728], [1.538, 4.438, -4.73], [3.076, 7.103, -2.836], [6.152, 1.776, -2.836], [4.614, 4.44, -2.836], [-3.076, 7.103, -2.836], [0.0, 1.776, -2.836], [-1.538, 4.44, -2.836], [0.0, 7.103, -2.836], [3.076, 1.776, -2.836], [1.538, 4.44, -2.836], [0.0, 0.0, -2.205], [7.69, 2.664, -2.205], [6.152, 5.327, -2.205], [-1.538, 7.991, -2.205], [1.538, 2.664, -2.205], [0.0, 5.327, -2.205], [1.538, 7.991, -2.205], [4.614, 2.664, -2.205], [3.076, 5.327, -2.205], [0.0, 0.0, -0.312], [7.69, 2.664, -0.312], [6.152, 5.327, -0.312], [-1.538, 7.991, -0.312], [1.538, 2.664, -0.312], [0.0, 5.327, -0.312], [1.538, 7.991, -0.312], [4.614, 2.664, -0.312], [3.076, 5.327, -0.312], [3.076, 7.103, 0.312], [6.152, 1.776, 0.312], [4.614, 4.44, 0.312], [-3.076, 7.103, 0.312], [0.0, 1.776, 0.312], [-1.538, 4.44, 0.312], [0.0, 7.103, 0.312], [3.076, 1.776, 0.312], [1.538, 4.44, 0.312], [3.076, 7.103, 2.199], [6.152, 1.776, 2.199], [4.614, 4.44, 2.199], [-3.076, 7.103, 2.199], [0.0, 1.776, 2.199], [-1.538, 4.44, 2.199], [0.0, 7.103, 2.199], [3.076, 1.776, 2.199], [1.538, 4.44, 2.199], [1.538, 6.215, 2.83], [4.614, 0.888, 2.83], [3.076, 3.552, 2.83], [4.614, 6.215, 2.83], [7.69, 0.888, 2.83], [6.152, 3.552, 2.83], [-1.538, 6.215, 2.83], [1.538, 0.888, 2.83], [0.0, 3.552, 2.83], [1.54, 6.217, 4.728], [4.614, 0.889, 4.728], [3.075, 3.552, 4.728], [4.613, 6.213, 4.729], [7.688, 0.891, 4.73], [6.15, 3.553, 4.727], [-1.541, 6.216, 4.729], [1.538, 0.89, 4.732], [-0.002, 3.551, 4.73], [3.079, 7.105, 5.347], [6.149, 1.78, 5.349], [4.613, 4.438, 5.349], [-3.08, 7.103, 5.352], [-0.001, 1.776, 5.353], [-1.541, 4.44, 5.348], [-0.001, 7.103, 5.341], [3.078, 1.778, 5.35], [1.537, 4.439, 5.344], [1.538, 4.438, 7.235], [-0.0, 7.102, 7.23], [3.08, 7.108, 7.241], [4.614, 4.438, 7.243], [6.15, 1.782, 7.244], [-1.546, 4.441, 7.244], [3.079, 1.778, 7.247], [0.0, 1.777, 7.251], [-3.08, 7.102, 7.251], [3.077, 5.329, 7.858], [1.536, 7.993, 7.853], [-0.002, 5.326, 7.854], [1.541, 2.664, 7.872], [-1.536, 7.989, 7.861], [4.614, 2.668, 7.881], [7.689, 2.666, 7.872], [6.143, 5.326, 7.882], [-4.613, 7.996, 7.885], [3.074, 5.333, 9.743], [1.535, 7.993, 9.744], [-0.006, 5.319, 9.744], [1.548, 2.658, 9.779], [-1.534, 7.982, 9.757], [7.686, 2.669, 9.778], [6.133, 5.322, 9.792], [4.615, 2.671, 9.799], [0.003, 0.013, 9.806], [1.543, 4.445, 10.367], [0.007, 7.092, 10.36], [3.065, 7.104, 10.386], [3.083, 1.76, 10.402], [-1.546, 4.444, 10.396], [6.159, 1.769, 10.388], [4.584, 4.447, 10.442], [-0.001, 1.798, 10.418], [-3.069, 7.099, 10.411], [1.418, 4.653, 12.769], [2.819, 6.902, 12.785], [-1.264, 4.633, 12.812], [6.143, 1.294, 12.824], [0.117, 6.946, 12.875], [-2.616, 7.036, 12.826], [4.166, 4.703, 12.921], [3.362, 1.375, 12.843], [0.03, 2.217, 12.896], [8.003, 0.421, 14.629], [6.031, 5.307, 14.578], [4.767, 2.637, 14.589], [1.444, 0.841, 14.643], [2.12, 3.331, 14.768], [-1.806, 2.982, 14.749], [0.126, 6.765, 15.404], [-2.866, 4.26, 16.988], [0.052, 0.406, 16.894], [4.28, 1.047, 16.715], [1.444, 4.97, 16.813], [-2.271, 6.975, 16.529], [-0.29, 3.082, 16.894], [3.867, 3.728, 16.82], [6.696, -0.353, 16.924], [3.249, 2.284, 18.936], [0.947, 6.341, 19.186], [-4.012, 6.799, 18.844], [-1.743, 2.883, 19.148], [3.296, 5.113, 18.947], [5.738, 1.043, 18.983], [0.773, 1.744, 19.02], [-1.505, 5.667, 18.847], [-0.212, 0.288, 21.043], [-2.602, 4.33, 21.094], [1.772, 4.819, 21.158], [3.869, 0.787, 21.045], [-0.054, 3.098, 21.223], [-2.415, 6.926, 20.986], [6.457, 0.156, 21.351], [4.158, 3.66, 21.177]]}, "structure_relaxed_in_r2scan": {"lattice_angstrom": [[9.227, 0.0, 0.0], [-4.614, 7.991, 0.0], [-4.409, 0.889, 37.266]], "species": ["Ga", "Ga", "Ga", "Ga", "Ga", "Ga", "Ga", "Ga", "Ga", "Ga", "Ga", "Ga", "Ga", "Ga", "Ga", "Ga", "C", "C", "C", "C", "C", "C", "C", "C", "C", "Si", "Si", "Si", "Si", "Si", "Si", "Si", "Si", "Si", "C", "C", "C", "C", "C", "C", "C", "C", "C", "Si", "Si", "Si", "Si", "Si", "Si", "Si", "Si", "Si", "C", "C", "C", "C", "C", "C", "C", "C", "C", "Si", "Si", "Si", "Si", "Si", "Si", "Si", "Si", "Si", "C", "C", "C", "C", "C", "C", "C", "C", "C", "Si", "Si", "Si", "Si", "Si", "Si", "Si", "Si", "Si", "C", "C", "C", "C", "C", "C", "C", "C", "C", "Si", "Si", "Si", "Si", "Si", "Si", "Si", "Si", "Si", "C", "C", "C", "C", "C", "C", "C", "C", "C", "Si", "Si", "Si", "Si", "Si", "Si", "Si", "Si", "Si", "C", "C", "C", "C", "C", "C", "C", "C", "C", "Si", "Si", "Si", "Si", "Si", "Si", "Si", "Si", "Si", "C", "C", "C", "C", "C", "C", "C", "C", "C", "Si", "Si", "Si", "Si", "Si", "Si", "Si", "Si", "Si", "C", "C", "C", "C", "C", "C", "C", "C", "C", "Si", "Si", "Si", "Si", "Si", "Si", "Si", "Si", "Si", "Ga", "Ga", "Ga", "Ga", "Ga", "Ga", "Ga", "Ga", "Ga", "Ga", "Ga", "Ga", "Ga", "Ga", "Ga", "Ga", "Ga", "Ga", "Ga", "Ga", "Ga", "Ga", "Ga", "Ga", "Ga", "Ga", "Ga", "Ga", "Ga", "Ga", "Ga", "Ga", "Ga", "Ga", "Ga", "Ga", "Ga", "Ga", "Ga", "Ga"], "cartesian_positions_angstrom": [[4.78, 5.722, -14.414], [-1.474, 5.357, -14.637], [0.964, 6.382, -14.097], [1.605, 1.099, -14.104], [3.189, 3.545, -14.102], [8.087, 1.253, -14.118], [4.399, 0.851, -13.982], [1.75, 8.152, -12.398], [1.298, 2.922, -12.363], [-1.721, 7.694, -12.328], [-1.597, 2.87, -12.325], [2.939, 5.494, -12.396], [4.964, 2.794, -12.366], [4.695, 7.726, -12.384], [-0.148, 5.05, -12.318], [6.302, 5.186, -12.338], [1.535, 2.667, -10.389], [6.168, 0.014, -10.398], [-1.54, 7.974, -10.372], [4.621, 2.667, -10.386], [-4.602, 7.968, -10.377], [7.696, 2.661, -10.327], [3.068, 5.332, -10.384], [-0.009, 5.327, -10.338], [-3.067, 5.319, -10.329], [3.078, 1.777, -9.83], [0.006, 7.105, -9.798], [0.008, 1.766, -9.789], [6.155, 1.785, -9.761], [1.535, 4.436, -9.768], [3.082, 7.104, -9.774], [-3.07, 7.09, -9.746], [4.609, 4.435, -9.785], [-1.535, 4.432, -9.719], [3.077, 1.773, -7.904], [0.006, 7.106, -7.888], [0.006, 1.768, -7.882], [6.15, 1.775, -7.868], [1.54, 4.439, -7.872], [3.077, 7.103, -7.877], [-3.073, 7.1, -7.86], [-1.535, 4.437, -7.842], [4.609, 4.439, -7.881], [4.611, 0.887, -7.257], [1.538, 6.217, -7.251], [1.544, 0.889, -7.253], [7.693, 0.888, -7.25], [0.006, 3.543, -7.243], [3.077, 3.544, -7.256], [-1.53, 6.217, -7.241], [6.147, 3.552, -7.242], [4.614, 6.211, -7.246], [1.54, 6.214, -5.351], [4.614, 0.887, -5.354], [3.077, 3.547, -5.353], [4.614, 6.214, -5.349], [7.692, 0.886, -5.35], [6.15, 3.55, -5.345], [-1.533, 6.216, -5.344], [1.542, 0.886, -5.351], [0.004, 3.548, -5.345], [3.077, 7.102, -4.729], [6.152, 1.774, -4.729], [4.613, 4.438, -4.728], [-3.074, 7.102, -4.729], [0.003, 1.773, -4.729], [-1.536, 4.438, -4.729], [0.003, 7.104, -4.728], [3.078, 1.774, -4.729], [1.54, 4.438, -4.729], [3.076, 7.103, -2.836], [6.152, 1.776, -2.836], [4.614, 4.44, -2.836], [-3.076, 7.103, -2.836], [0.0, 1.776, -2.836], [-1.538, 4.44, -2.836], [0.0, 7.103, -2.836], [3.076, 1.776, -2.836], [1.538, 4.44, -2.836], [0.0, 0.0, -2.205], [7.69, 2.664, -2.205], [6.152, 5.327, -2.205], [-1.538, 7.991, -2.205], [1.538, 2.664, -2.205], [0.0, 5.327, -2.205], [1.538, 7.991, -2.205], [4.614, 2.664, -2.205], [3.076, 5.327, -2.205], [0.0, 0.0, -0.312], [7.69, 2.664, -0.312], [6.152, 5.327, -0.312], [-1.538, 7.991, -0.312], [1.538, 2.664, -0.312], [0.0, 5.327, -0.312], [1.538, 7.991, -0.312], [4.614, 2.664, -0.312], [3.076, 5.327, -0.312], [3.076, 7.103, 0.312], [6.152, 1.776, 0.312], [4.614, 4.44, 0.312], [-3.076, 7.103, 0.312], [0.0, 1.776, 0.312], [-1.538, 4.44, 0.312], [0.0, 7.103, 0.312], [3.076, 1.776, 0.312], [1.538, 4.44, 0.312], [3.076, 7.103, 2.199], [6.152, 1.776, 2.199], [4.614, 4.44, 2.199], [-3.076, 7.103, 2.199], [0.0, 1.776, 2.199], [-1.538, 4.44, 2.199], [0.0, 7.103, 2.199], [3.076, 1.776, 2.199], [1.538, 4.44, 2.199], [1.538, 6.215, 2.83], [4.614, 0.888, 2.83], [3.076, 3.552, 2.83], [4.614, 6.215, 2.83], [7.69, 0.888, 2.83], [6.152, 3.552, 2.83], [-1.538, 6.215, 2.83], [1.538, 0.888, 2.83], [0.0, 3.552, 2.83], [1.541, 6.214, 4.729], [4.616, 0.888, 4.728], [3.078, 3.551, 4.729], [4.615, 6.216, 4.73], [7.692, 0.89, 4.73], [6.153, 3.552, 4.728], [-1.536, 6.214, 4.73], [1.539, 0.887, 4.733], [-0.001, 3.551, 4.731], [3.079, 7.106, 5.351], [6.153, 1.778, 5.351], [4.616, 4.439, 5.35], [-3.075, 7.102, 5.354], [0.002, 1.776, 5.356], [-1.539, 4.44, 5.353], [0.002, 7.103, 5.348], [3.079, 1.777, 5.352], [1.538, 4.437, 5.349], [1.543, 4.436, 7.242], [0.006, 7.102, 7.237], [3.086, 7.106, 7.245], [4.617, 4.438, 7.244], [6.155, 1.782, 7.246], [-1.54, 4.44, 7.249], [3.084, 1.777, 7.249], [0.007, 1.775, 7.255], [-3.074, 7.102, 7.253], [3.081, 5.328, 7.869], [1.544, 7.993, 7.858], [0.003, 5.325, 7.864], [1.547, 2.661, 7.882], [-1.531, 7.989, 7.868], [4.618, 2.668, 7.884], [7.696, 2.665, 7.876], [6.147, 5.326, 7.887], [-4.606, 7.994, 7.893], [3.079, 5.333, 9.755], [1.546, 7.995, 9.748], [0.001, 5.322, 9.759], [1.554, 2.655, 9.796], [-1.526, 7.984, 9.763], [7.697, 2.668, 9.782], [6.14, 5.322, 9.801], [4.622, 2.668, 9.804], [0.013, 0.009, 9.823], [1.549, 4.443, 10.393], [0.016, 7.098, 10.373], [3.072, 7.104, 10.401], [3.091, 1.757, 10.414], [-1.539, 4.443, 10.415], [6.169, 1.77, 10.394], [4.59, 4.446, 10.446], [0.005, 1.794, 10.432], [-3.055, 7.098, 10.425], [1.411, 4.647, 12.802], [2.814, 6.902, 12.808], [-1.276, 4.639, 12.828], [6.162, 1.32, 12.81], [0.13, 6.97, 12.838], [-2.643, 7.054, 12.841], [4.174, 4.678, 12.922], [3.392, 1.382, 12.848], [-0.001, 2.235, 12.892], [8.038, 0.406, 14.62], [6.021, 5.304, 14.581], [4.773, 2.578, 14.629], [1.428, 0.83, 14.658], [2.121, 3.308, 14.748], [-1.829, 2.987, 14.707], [0.127, 6.695, 15.335], [-2.97, 4.379, 17.021], [0.066, 0.392, 16.884], [4.293, 0.981, 16.708], [1.406, 4.919, 16.761], [-2.24, 6.98, 16.517], [-0.372, 3.08, 16.843], [3.83, 3.708, 16.793], [6.719, -0.401, 16.889], [3.286, 2.19, 18.875], [0.953, 6.253, 19.106], [-4.122, 6.834, 18.859], [-1.852, 2.938, 19.03], [3.273, 5.046, 18.919], [5.786, 0.953, 18.946], [0.765, 1.892, 18.893], [-1.514, 5.765, 18.817], [-0.251, 0.292, 21.0], [-2.625, 4.292, 21.064], [1.689, 4.863, 21.178], [3.841, 0.751, 20.985], [-0.06, 3.066, 21.092], [-2.447, 6.907, 20.946], [6.434, 0.292, 21.313], [4.093, 3.726, 21.14]]}}, {"contact_face": "(130)", "contact_strains_percent": [3.7, 2.0], "area_angstrom2": 73.7, "formula": "C81Ga52Si81", "electron_barrier_eV": 1.46, "hole_barrier_eV": 1.68, "interface_energy_J_per_m2": 1.47, "rough_electron_barrier_at_the_opposite_face_eV": 2.21, "k_mesh": [4, 4, 1], "largest_force_eV_per_angstrom": 0.062, "relaxation_settled": true, "thickest_mixed_layer_angstrom": 0.0, "contact_atoms": 52, "contact_atoms_over_3.6_angstrom_from_the_semiconductors": 34, "structure_from_the_learned_potential": {"lattice_angstrom": [[9.227, 0.0, 0.0], [-4.614, 7.991, 0.0], [1.73, -3.404, 36.591]], "species": ["Ga", "Ga", "Ga", "Ga", "Ga", "Ga", "Ga", "Ga", "Ga", "Ga", "Ga", "Ga", "Ga", "Ga", "C", "C", "C", "C", "C", "C", "C", "C", "C", "Si", "Si", "Si", "Si", "Si", "Si", "Si", "Si", "Si", "C", "C", "C", "C", "C", "C", "C", "C", "C", "Si", "Si", "Si", "Si", "Si", "Si", "Si", "Si", "Si", "C", "C", "C", "C", "C", "C", "C", "C", "C", "Si", "Si", "Si", "Si", "Si", "Si", "Si", "Si", "Si", "C", "C", "C", "C", "C", "C", "C", "C", "C", "Si", "Si", "Si", "Si", "Si", "Si", "Si", "Si", "Si", "C", "C", "C", "C", "C", "C", "C", "C", "C", "Si", "Si", "Si", "Si", "Si", "Si", "Si", "Si", "Si", "C", "C", "C", "C", "C", "C", "C", "C", "C", "Si", "Si", "Si", "Si", "Si", "Si", "Si", "Si", "Si", "C", "C", "C", "C", "C", "C", "C", "C", "C", "Si", "Si", "Si", "Si", "Si", "Si", "Si", "Si", "Si", "C", "C", "C", "C", "C", "C", "C", "C", "C", "Si", "Si", "Si", "Si", "Si", "Si", "Si", "Si", "Si", "C", "C", "C", "C", "C", "C", "C", "C", "C", "Si", "Si", "Si", "Si", "Si", "Si", "Si", "Si", "Si", "Ga", "Ga", "Ga", "Ga", "Ga", "Ga", "Ga", "Ga", "Ga", "Ga", "Ga", "Ga", "Ga", "Ga", "Ga", "Ga", "Ga", "Ga", "Ga", "Ga", "Ga", "Ga", "Ga", "Ga", "Ga", "Ga", "Ga", "Ga", "Ga", "Ga", "Ga", "Ga", "Ga", "Ga", "Ga", "Ga", "Ga", "Ga"], "cartesian_positions_angstrom": [[-1.007, 2.866, -14.858], [-3.445, 6.438, -14.489], [3.75, 1.636, -14.385], [7.74, 0.465, -13.984], [1.68, 6.156, -13.948], [-4.242, 8.146, -12.373], [1.543, 2.621, -12.428], [-1.642, 8.006, -12.421], [5.844, 0.276, -12.35], [-1.754, 2.823, -12.384], [-0.266, 5.141, -12.403], [4.768, 2.809, -12.329], [3.171, 4.936, -12.367], [6.091, 5.132, -12.357], [1.549, 2.66, -10.388], [4.635, 7.983, -10.384], [6.135, 0.013, -10.377], [-1.533, 7.982, -10.393], [-0.016, 5.317, -10.386], [3.086, 5.315, -10.374], [-1.547, 2.654, -10.359], [4.619, 2.669, -10.31], [6.138, 5.328, -10.336], [3.08, 7.102, -9.845], [3.086, 1.771, -9.784], [0.0, 1.774, -9.803], [-0.004, 7.091, -9.799], [1.536, 4.442, -9.802], [-3.069, 7.099, -9.766], [6.146, 1.778, -9.746], [-1.547, 4.431, -9.758], [4.608, 4.438, -9.736], [3.077, 7.1, -7.909], [3.072, 1.773, -7.875], [0.006, 1.782, -7.89], [0.002, 7.092, -7.886], [1.54, 4.438, -7.891], [-3.068, 7.102, -7.862], [6.151, 1.774, -7.854], [-1.532, 4.432, -7.864], [4.608, 4.439, -7.851], [1.546, 6.214, -7.259], [7.697, 0.882, -7.262], [4.612, 0.878, -7.248], [1.537, 0.889, -7.252], [3.071, 3.548, -7.24], [0.009, 3.552, -7.245], [4.612, 6.219, -7.249], [-1.533, 6.208, -7.248], [6.152, 3.553, -7.233], [1.54, 6.217, -5.356], [4.615, 0.884, -5.347], [3.073, 3.546, -5.34], [4.617, 6.225, -5.347], [7.696, 0.885, -5.36], [6.157, 3.551, -5.336], [-1.533, 6.214, -5.353], [1.535, 0.885, -5.356], [0.007, 3.552, -5.347], [3.077, 7.106, -4.732], [6.158, 1.771, -4.732], [4.614, 4.444, -4.733], [-3.069, 7.104, -4.73], [0.0, 1.775, -4.731], [-1.531, 4.438, -4.728], [0.003, 7.101, -4.73], [3.074, 1.768, -4.731], [1.54, 4.443, -4.731], [3.076, 7.103, -2.836], [6.152, 1.776, -2.836], [4.614, 4.44, -2.836], [-3.076, 7.103, -2.836], [0.0, 1.776, -2.836], [-1.538, 4.44, -2.836], [0.0, 7.103, -2.836], [3.076, 1.776, -2.836], [1.538, 4.44, -2.836], [0.0, 0.0, -2.205], [7.69, 2.664, -2.205], [6.152, 5.327, -2.205], [-1.538, 7.991, -2.205], [1.538, 2.664, -2.205], [0.0, 5.327, -2.205], [1.538, 7.991, -2.205], [4.614, 2.664, -2.205], [3.076, 5.327, -2.205], [0.0, 0.0, -0.312], [7.69, 2.664, -0.312], [6.152, 5.327, -0.312], [-1.538, 7.991, -0.312], [1.538, 2.664, -0.312], [0.0, 5.327, -0.312], [1.538, 7.991, -0.312], [4.614, 2.664, -0.312], [3.076, 5.327, -0.312], [3.076, 7.103, 0.312], [6.152, 1.776, 0.312], [4.614, 4.44, 0.312], [-3.076, 7.103, 0.312], [0.0, 1.776, 0.312], [-1.538, 4.44, 0.312], [0.0, 7.103, 0.312], [3.076, 1.776, 0.312], [1.538, 4.44, 0.312], [3.076, 7.103, 2.199], [6.152, 1.776, 2.199], [4.614, 4.44, 2.199], [-3.076, 7.103, 2.199], [0.0, 1.776, 2.199], [-1.538, 4.44, 2.199], [0.0, 7.103, 2.199], [3.076, 1.776, 2.199], [1.538, 4.44, 2.199], [1.538, 6.215, 2.83], [4.614, 0.888, 2.83], [3.076, 3.552, 2.83], [4.614, 6.215, 2.83], [7.69, 0.888, 2.83], [6.152, 3.552, 2.83], [-1.538, 6.215, 2.83], [1.538, 0.888, 2.83], [0.0, 3.552, 2.83], [1.536, 6.211, 4.728], [4.612, 0.885, 4.722], [3.071, 3.555, 4.727], [4.607, 6.211, 4.724], [7.691, 0.883, 4.726], [6.149, 3.556, 4.723], [-1.538, 6.216, 4.719], [1.538, 0.886, 4.721], [0.001, 3.553, 4.725], [3.074, 7.1, 5.354], [6.15, 1.777, 5.34], [4.61, 4.438, 5.354], [-3.078, 7.101, 5.341], [0.003, 1.774, 5.345], [-1.537, 4.442, 5.345], [-0.004, 7.102, 5.349], [3.074, 1.774, 5.347], [1.535, 4.439, 5.359], [6.151, 1.775, 7.234], [-1.53, 4.447, 7.241], [0.001, 7.109, 7.246], [-3.081, 7.109, 7.233], [3.07, 1.779, 7.245], [4.602, 4.438, 7.247], [0.006, 1.77, 7.238], [3.073, 7.108, 7.252], [1.53, 4.442, 7.257], [-1.534, 2.663, 7.842], [6.147, 5.33, 7.848], [1.535, 7.996, 7.876], [-1.544, 7.992, 7.866], [4.613, 2.662, 7.871], [-0.0, 5.341, 7.883], [1.534, 2.665, 7.879], [-4.612, 7.988, 7.885], [3.068, 5.332, 7.89], [6.142, 5.324, 9.727], [-1.534, 2.663, 9.726], [6.146, 0.012, 9.774], [3.063, 0.006, 9.766], [4.613, 2.665, 9.774], [-0.005, 5.348, 9.793], [1.537, 2.668, 9.791], [-4.604, 7.977, 9.801], [3.062, 5.329, 9.817], [6.167, 1.786, 10.383], [-1.554, 4.438, 10.353], [-0.014, 7.137, 10.423], [-0.008, 1.772, 10.385], [-3.058, 7.074, 10.408], [3.076, 1.774, 10.404], [4.623, 4.446, 10.403], [1.517, 4.441, 10.433], [3.068, 7.118, 10.429], [-1.646, 4.22, 12.743], [6.242, 2.021, 12.89], [3.535, 1.957, 12.818], [-2.757, 6.625, 12.875], [0.199, 7.517, 12.916], [-0.253, 1.886, 12.785], [4.823, 4.236, 12.826], [2.782, 7.5, 12.867], [1.103, 4.245, 12.918], [-4.403, 7.768, 14.342], [-0.801, 5.795, 14.595], [1.604, 2.207, 14.661], [4.153, 5.213, 15.043], [6.363, 1.205, 15.307], [1.522, 4.883, 15.324], [3.752, 0.7, 15.193], [-2.535, 5.075, 16.314], [-0.182, 1.114, 16.455], [4.791, 3.072, 16.49], [2.544, 7.018, 16.405], [0.938, 3.351, 17.282], [-1.537, 7.354, 17.3], [7.344, 2.797, 17.444], [4.954, 6.664, 17.525], [3.267, 3.108, 18.529], [0.977, 7.054, 18.43], [1.373, 0.984, 18.684], [-0.839, 5.013, 18.562], [6.586, 1.392, 19.413], [4.379, 5.353, 19.668], [3.876, 0.77, 19.653], [1.6, 4.804, 19.822], [-0.26, 1.398, 20.566], [-2.301, 5.05, 20.656], [2.734, 7.149, 20.692], [4.983, 2.957, 20.698], [-1.364, 7.286, 21.582], [0.982, 3.381, 21.952]]}, "structure_relaxed_in_r2scan": {"lattice_angstrom": [[9.227, 0.0, 0.0], [-4.614, 7.991, 0.0], [1.616, -3.564, 36.543]], "species": ["Ga", "Ga", "Ga", "Ga", "Ga", "Ga", "Ga", "Ga", "Ga", "Ga", "Ga", "Ga", "Ga", "Ga", "C", "C", "C", "C", "C", "C", "C", "C", "C", "Si", "Si", "Si", "Si", "Si", "Si", "Si", "Si", "Si", "C", "C", "C", "C", "C", "C", "C", "C", "C", "Si", "Si", "Si", "Si", "Si", "Si", "Si", "Si", "Si", "C", "C", "C", "C", "C", "C", "C", "C", "C", "Si", "Si", "Si", "Si", "Si", "Si", "Si", "Si", "Si", "C", "C", "C", "C", "C", "C", "C", "C", "C", "Si", "Si", "Si", "Si", "Si", "Si", "Si", "Si", "Si", "C", "C", "C", "C", "C", "C", "C", "C", "C", "Si", "Si", "Si", "Si", "Si", "Si", "Si", "Si", "Si", "C", "C", "C", "C", "C", "C", "C", "C", "C", "Si", "Si", "Si", "Si", "Si", "Si", "Si", "Si", "Si", "C", "C", "C", "C", "C", "C", "C", "C", "C", "Si", "Si", "Si", "Si", "Si", "Si", "Si", "Si", "Si", "C", "C", "C", "C", "C", "C", "C", "C", "C", "Si", "Si", "Si", "Si", "Si", "Si", "Si", "Si", "Si", "C", "C", "C", "C", "C", "C", "C", "C", "C", "Si", "Si", "Si", "Si", "Si", "Si", "Si", "Si", "Si", "Ga", "Ga", "Ga", "Ga", "Ga", "Ga", "Ga", "Ga", "Ga", "Ga", "Ga", "Ga", "Ga", "Ga", "Ga", "Ga", "Ga", "Ga", "Ga", "Ga", "Ga", "Ga", "Ga", "Ga", "Ga", "Ga", "Ga", "Ga", "Ga", "Ga", "Ga", "Ga", "Ga", "Ga", "Ga", "Ga", "Ga", "Ga"], "cartesian_positions_angstrom": [[-0.991, 2.641, -14.77], [-3.012, 6.663, -14.342], [3.719, 1.733, -14.32], [7.682, 0.129, -14.029], [1.776, 5.562, -14.194], [-4.358, 8.056, -12.346], [1.448, 2.487, -12.402], [-1.592, 7.971, -12.386], [5.847, 0.247, -12.36], [-1.727, 2.901, -12.364], [-0.326, 5.24, -12.354], [4.814, 2.853, -12.34], [3.321, 5.106, -12.344], [6.068, 5.175, -12.338], [1.534, 2.676, -10.398], [4.624, 7.993, -10.368], [6.128, 0.018, -10.386], [-1.543, 7.991, -10.371], [-0.013, 5.339, -10.366], [3.078, 5.326, -10.372], [-1.543, 2.669, -10.36], [4.614, 2.681, -10.334], [6.14, 5.333, -10.327], [3.069, 7.111, -9.825], [3.076, 1.787, -9.791], [-0.005, 1.782, -9.785], [-0.007, 7.107, -9.776], [1.532, 4.451, -9.805], [-3.08, 7.104, -9.757], [6.146, 1.787, -9.757], [-1.545, 4.444, -9.744], [4.607, 4.448, -9.729], [3.071, 7.109, -7.902], [3.07, 1.779, -7.884], [-0.0, 1.781, -7.882], [-0.005, 7.108, -7.876], [1.535, 4.442, -7.892], [-3.075, 7.108, -7.863], [6.151, 1.78, -7.864], [-1.54, 4.441, -7.856], [4.61, 4.444, -7.847], [1.538, 6.219, -7.26], [7.69, 0.888, -7.254], [4.61, 0.892, -7.249], [1.536, 0.894, -7.249], [3.068, 3.554, -7.248], [0.003, 3.554, -7.248], [4.607, 6.224, -7.248], [-1.539, 6.22, -7.24], [6.149, 3.554, -7.233], [1.538, 6.216, -5.355], [4.611, 0.89, -5.349], [3.072, 3.551, -5.348], [4.611, 6.221, -5.348], [7.691, 0.888, -5.352], [6.151, 3.553, -5.34], [-1.538, 6.217, -5.344], [1.537, 0.89, -5.35], [0.001, 3.552, -5.348], [3.074, 7.105, -4.729], [6.151, 1.775, -4.729], [4.611, 4.442, -4.729], [-3.077, 7.106, -4.728], [0.001, 1.777, -4.729], [-1.537, 4.441, -4.727], [0.0, 7.105, -4.729], [3.073, 1.777, -4.728], [1.537, 4.441, -4.729], [3.076, 7.103, -2.836], [6.152, 1.776, -2.836], [4.614, 4.44, -2.836], [-3.076, 7.103, -2.836], [0.0, 1.776, -2.836], [-1.538, 4.44, -2.836], [0.0, 7.103, -2.836], [3.076, 1.776, -2.836], [1.538, 4.44, -2.836], [0.0, 0.0, -2.205], [7.69, 2.664, -2.205], [6.152, 5.327, -2.205], [-1.538, 7.991, -2.205], [1.538, 2.664, -2.205], [0.0, 5.327, -2.205], [1.538, 7.991, -2.205], [4.614, 2.664, -2.205], [3.076, 5.327, -2.205], [0.0, 0.0, -0.312], [7.69, 2.664, -0.312], [6.152, 5.327, -0.312], [-1.538, 7.991, -0.312], [1.538, 2.664, -0.312], [0.0, 5.327, -0.312], [1.538, 7.991, -0.312], [4.614, 2.664, -0.312], [3.076, 5.327, -0.312], [3.076, 7.103, 0.312], [6.152, 1.776, 0.312], [4.614, 4.44, 0.312], [-3.076, 7.103, 0.312], [0.0, 1.776, 0.312], [-1.538, 4.44, 0.312], [0.0, 7.103, 0.312], [3.076, 1.776, 0.312], [1.538, 4.44, 0.312], [3.076, 7.103, 2.199], [6.152, 1.776, 2.199], [4.614, 4.44, 2.199], [-3.076, 7.103, 2.199], [0.0, 1.776, 2.199], [-1.538, 4.44, 2.199], [0.0, 7.103, 2.199], [3.076, 1.776, 2.199], [1.538, 4.44, 2.199], [1.538, 6.215, 2.83], [4.614, 0.888, 2.83], [3.076, 3.552, 2.83], [4.614, 6.215, 2.83], [7.69, 0.888, 2.83], [6.152, 3.552, 2.83], [-1.538, 6.215, 2.83], [1.538, 0.888, 2.83], [0.0, 3.552, 2.83], [1.542, 6.214, 4.731], [4.616, 0.888, 4.727], [3.077, 3.552, 4.729], [4.616, 6.216, 4.728], [7.694, 0.886, 4.73], [6.154, 3.553, 4.73], [-1.533, 6.216, 4.726], [1.542, 0.887, 4.725], [0.005, 3.55, 4.73], [3.079, 7.101, 5.354], [6.154, 1.775, 5.346], [4.613, 4.441, 5.351], [-3.072, 7.104, 5.344], [0.006, 1.773, 5.35], [-1.532, 4.441, 5.347], [0.004, 7.103, 5.349], [3.077, 1.776, 5.348], [1.541, 4.439, 5.355], [6.158, 1.774, 7.235], [-1.527, 4.442, 7.238], [0.007, 7.104, 7.242], [-3.068, 7.104, 7.234], [3.08, 1.777, 7.241], [4.611, 4.441, 7.245], [0.01, 1.768, 7.244], [3.082, 7.1, 7.255], [1.542, 4.44, 7.255], [-1.529, 2.662, 7.856], [6.156, 5.327, 7.855], [1.544, 7.992, 7.872], [-1.531, 7.992, 7.864], [4.621, 2.663, 7.865], [0.006, 5.333, 7.88], [1.543, 2.662, 7.876], [-4.602, 7.982, 7.879], [3.076, 5.326, 7.895], [6.157, 5.323, 9.735], [-1.521, 2.661, 9.741], [6.162, 0.004, 9.774], [3.085, 0.005, 9.766], [4.624, 2.662, 9.758], [0.007, 5.343, 9.798], [1.544, 2.662, 9.786], [-4.593, 7.971, 9.795], [3.07, 5.325, 9.827], [6.173, 1.783, 10.38], [-1.541, 4.436, 10.382], [0.005, 7.13, 10.414], [0.003, 1.764, 10.392], [-3.042, 7.075, 10.394], [3.087, 1.776, 10.4], [4.633, 4.439, 10.403], [1.525, 4.43, 10.431], [3.082, 7.11, 10.437], [-1.686, 4.243, 12.79], [6.206, 1.974, 12.845], [3.518, 1.916, 12.806], [-2.674, 6.723, 12.827], [0.162, 7.519, 12.912], [-0.287, 1.848, 12.797], [4.853, 4.222, 12.797], [2.796, 7.471, 12.883], [1.098, 4.194, 12.894], [-4.334, 7.745, 14.35], [-0.793, 5.788, 14.64], [1.595, 2.232, 14.64], [4.068, 5.162, 14.94], [6.375, 1.182, 15.27], [1.517, 4.894, 15.316], [3.728, 0.714, 15.229], [-2.64, 5.131, 16.286], [-0.218, 1.184, 16.386], [4.748, 3.074, 16.451], [2.54, 7.026, 16.452], [0.918, 3.362, 17.229], [-1.552, 7.353, 17.322], [7.296, 2.845, 17.404], [4.934, 6.776, 17.548], [3.202, 3.177, 18.474], [0.888, 7.177, 18.467], [1.312, 1.1, 18.636], [-0.81, 5.026, 18.533], [6.656, 1.395, 19.42], [4.298, 5.406, 19.636], [3.725, 0.832, 19.694], [1.534, 4.863, 19.823], [-0.191, 1.272, 20.678], [-2.192, 4.911, 20.645], [2.66, 7.165, 20.764], [5.001, 3.0, 20.473], [-1.472, 7.278, 21.632], [1.261, 3.324, 21.975]]}}, {"contact_face": "(001)", "contact_strains_percent": [5.2, 3.3], "area_angstrom2": 73.7, "formula": "C81Ga48Si81", "electron_barrier_eV": 1.12, "hole_barrier_eV": 2.01, "interface_energy_J_per_m2": 1.34, "rough_electron_barrier_at_the_opposite_face_eV": 2.1, "k_mesh": [4, 4, 1], "largest_force_eV_per_angstrom": 0.072, "relaxation_settled": true, "thickest_mixed_layer_angstrom": 0.0, "contact_atoms": 48, "contact_atoms_over_3.6_angstrom_from_the_semiconductors": 30, "structure_from_the_learned_potential": {"lattice_angstrom": [[9.227, 0.0, 0.0], [-4.614, 7.991, 0.0], [1.717, -0.23, 35.576]], "species": ["Ga", "Ga", "Ga", "Ga", "Ga", "Ga", "Ga", "Ga", "Ga", "Ga", "Ga", "Ga", "Ga", "Ga", "Ga", "C", "C", "C", "C", "C", "C", "C", "C", "C", "Si", "Si", "Si", "Si", "Si", "Si", "Si", "Si", "Si", "C", "C", "C", "C", "C", "C", "C", "C", "C", "Si", "Si", "Si", "Si", "Si", "Si", "Si", "Si", "Si", "C", "C", "C", "C", "C", "C", "C", "C", "C", "Si", "Si", "Si", "Si", "Si", "Si", "Si", "Si", "Si", "C", "C", "C", "C", "C", "C", "C", "C", "C", "Si", "Si", "Si", "Si", "Si", "Si", "Si", "Si", "Si", "C", "C", "C", "C", "C", "C", "C", "C", "C", "Si", "Si", "Si", "Si", "Si", "Si", "Si", "Si", "Si", "C", "C", "C", "C", "C", "C", "C", "C", "C", "Si", "Si", "Si", "Si", "Si", "Si", "Si", "Si", "Si", "C", "C", "C", "C", "C", "C", "C", "C", "C", "Si", "Si", "Si", "Si", "Si", "Si", "Si", "Si", "Si", "C", "C", "C", "C", "C", "C", "C", "C", "C", "Si", "Si", "Si", "Si", "Si", "Si", "Si", "Si", "Si", "C", "C", "C", "C", "C", "C", "C", "C", "C", "Si", "Si", "Si", "Si", "Si", "Si", "Si", "Si", "Si", "Ga", "Ga", "Ga", "Ga", "Ga", "Ga", "Ga", "Ga", "Ga", "Ga", "Ga", "Ga", "Ga", "Ga", "Ga", "Ga", "Ga", "Ga", "Ga", "Ga", "Ga", "Ga", "Ga", "Ga", "Ga", "Ga", "Ga", "Ga", "Ga", "Ga", "Ga", "Ga", "Ga"], "cartesian_positions_angstrom": [[-1.756, 5.667, -14.26], [-0.422, 3.463, -14.219], [5.953, 1.861, -14.223], [3.239, 1.829, -14.025], [4.105, 6.473, -14.134], [0.251, 7.454, -14.223], [0.352, 5.366, -12.439], [1.98, 7.815, -12.363], [-1.853, 7.866, -12.409], [5.89, 5.386, -12.346], [-1.537, 2.311, -12.339], [1.454, 2.718, -12.423], [4.701, 3.066, -12.331], [0.088, 0.153, -12.341], [2.991, 5.145, -12.356], [1.553, 7.974, -10.384], [-1.552, 7.981, -10.409], [0.003, 5.328, -10.432], [4.618, 2.668, -10.362], [-1.55, 2.652, -10.37], [6.128, 5.34, -10.343], [1.52, 2.665, -10.392], [3.076, 5.316, -10.33], [0.004, 0.002, -10.315], [-0.004, 7.1, -9.831], [-1.542, 4.444, -9.837], [6.145, 1.762, -9.79], [3.07, 1.774, -9.822], [3.086, 7.092, -9.751], [-3.08, 7.107, -9.75], [4.606, 4.437, -9.732], [1.529, 4.436, -9.77], [-0.006, 1.777, -9.756], [-0.002, 7.098, -7.909], [-1.538, 4.436, -7.907], [6.148, 1.766, -7.886], [3.071, 1.77, -7.899], [3.075, 7.099, -7.856], [-3.076, 7.103, -7.859], [4.613, 4.436, -7.849], [1.531, 4.436, -7.872], [-0.004, 1.778, -7.862], [4.608, 0.881, -7.264], [-1.536, 6.209, -7.262], [6.156, 3.545, -7.254], [1.53, 6.214, -7.252], [3.071, 3.542, -7.248], [1.54, 0.889, -7.245], [7.686, 0.887, -7.243], [-0.007, 3.554, -7.249], [4.616, 6.213, -7.229], [1.536, 6.214, -5.352], [4.61, 0.885, -5.358], [3.071, 3.547, -5.347], [4.612, 6.216, -5.336], [7.688, 0.886, -5.347], [6.155, 3.548, -5.35], [-1.535, 6.213, -5.356], [1.537, 0.889, -5.345], [-0.004, 3.552, -5.349], [3.072, 7.102, -4.726], [6.149, 1.772, -4.731], [4.613, 4.436, -4.731], [-3.074, 7.102, -4.73], [-0.003, 1.775, -4.728], [-1.538, 4.44, -4.729], [-0.001, 7.101, -4.73], [3.074, 1.773, -4.728], [1.534, 4.439, -4.729], [3.076, 7.103, -2.836], [6.152, 1.776, -2.836], [4.614, 4.44, -2.836], [-3.076, 7.103, -2.836], [0.0, 1.776, -2.836], [-1.538, 4.44, -2.836], [0.0, 7.103, -2.836], [3.076, 1.776, -2.836], [1.538, 4.44, -2.836], [0.0, 0.0, -2.205], [7.69, 2.664, -2.205], [6.152, 5.327, -2.205], [-1.538, 7.991, -2.205], [1.538, 2.664, -2.205], [0.0, 5.327, -2.205], [1.538, 7.991, -2.205], [4.614, 2.664, -2.205], [3.076, 5.327, -2.205], [0.0, 0.0, -0.312], [7.69, 2.664, -0.312], [6.152, 5.327, -0.312], [-1.538, 7.991, -0.312], [1.538, 2.664, -0.312], [0.0, 5.327, -0.312], [1.538, 7.991, -0.312], [4.614, 2.664, -0.312], [3.076, 5.327, -0.312], [3.076, 7.103, 0.312], [6.152, 1.776, 0.312], [4.614, 4.44, 0.312], [-3.076, 7.103, 0.312], [0.0, 1.776, 0.312], [-1.538, 4.44, 0.312], [0.0, 7.103, 0.312], [3.076, 1.776, 0.312], [1.538, 4.44, 0.312], [3.076, 7.103, 2.199], [6.152, 1.776, 2.199], [4.614, 4.44, 2.199], [-3.076, 7.103, 2.199], [0.0, 1.776, 2.199], [-1.538, 4.44, 2.199], [0.0, 7.103, 2.199], [3.076, 1.776, 2.199], [1.538, 4.44, 2.199], [1.538, 6.215, 2.83], [4.614, 0.888, 2.83], [3.076, 3.552, 2.83], [4.614, 6.215, 2.83], [7.69, 0.888, 2.83], [6.152, 3.552, 2.83], [-1.538, 6.215, 2.83], [1.538, 0.888, 2.83], [0.0, 3.552, 2.83], [1.536, 6.22, 4.731], [4.611, 0.893, 4.727], [3.077, 3.556, 4.725], [4.611, 6.22, 4.73], [7.688, 0.891, 4.733], [6.148, 3.554, 4.727], [-1.54, 6.221, 4.729], [1.537, 0.89, 4.729], [-0.0, 3.554, 4.73], [3.075, 7.106, 5.353], [6.148, 1.778, 5.348], [4.611, 4.442, 5.347], [-3.08, 7.108, 5.35], [0.001, 1.776, 5.354], [-1.54, 4.442, 5.342], [-0.003, 7.111, 5.343], [3.074, 1.781, 5.348], [1.541, 4.441, 5.348], [-0.002, 7.112, 7.235], [3.078, 7.11, 7.252], [3.074, 1.784, 7.244], [1.542, 4.445, 7.244], [6.149, 1.78, 7.245], [4.609, 4.444, 7.239], [-3.087, 7.114, 7.246], [-1.537, 4.438, 7.234], [-0.002, 1.778, 7.257], [1.538, 7.996, 7.868], [-1.544, 7.997, 7.86], [3.08, 5.335, 7.876], [0.001, 5.333, 7.847], [4.612, 2.671, 7.869], [1.537, 2.669, 7.873], [6.148, 5.333, 7.849], [-1.542, 2.663, 7.872], [-4.62, 7.998, 7.898], [-1.543, 7.998, 9.761], [6.148, 0.002, 9.768], [3.093, 5.337, 9.781], [0.005, 5.323, 9.743], [4.608, 2.67, 9.77], [1.539, 2.671, 9.779], [-1.546, 2.662, 9.784], [6.145, 5.338, 9.734], [-4.625, 7.998, 9.833], [-0.004, 7.099, 10.354], [3.079, 1.783, 10.4], [3.054, 7.1, 10.452], [6.132, 1.777, 10.409], [1.555, 4.45, 10.378], [4.631, 4.443, 10.408], [-1.552, 4.452, 10.328], [-3.07, 7.091, 10.397], [0.004, 1.798, 10.428], [-0.135, 6.97, 12.829], [3.1, 1.388, 12.806], [6.048, 1.415, 12.86], [5.011, 4.574, 12.88], [2.666, 7.127, 12.957], [-2.765, 7.092, 12.836], [1.289, 4.696, 12.786], [-1.443, 4.604, 12.75], [0.04, 2.305, 12.908], [6.883, 3.039, 14.746], [5.073, 7.151, 14.92], [2.054, 2.974, 14.703], [0.497, 7.319, 15.238], [3.281, 5.238, 14.605], [4.482, 1.763, 14.988], [-1.825, 5.651, 15.105], [-0.168, 1.526, 15.255], [7.488, 1.607, 17.219], [4.422, 5.621, 17.013], [2.892, 1.554, 17.097], [-0.127, 5.536, 17.135], [2.204, 7.115, 17.064], [5.3, 3.25, 17.013], [-2.491, 7.119, 17.234], [0.692, 3.175, 17.106], [6.834, 3.129, 19.257], [5.06, 7.175, 19.258], [2.394, 3.258, 19.133], [0.423, 7.209, 19.169], [2.867, 5.761, 19.268], [4.507, 1.743, 19.158], [-1.787, 5.608, 19.353], [0.056, 1.693, 19.305]]}, "structure_relaxed_in_r2scan": {"lattice_angstrom": [[9.227, 0.0, 0.0], [-4.614, 7.991, 0.0], [1.639, -0.178, 35.441]], "species": ["Ga", "Ga", "Ga", "Ga", "Ga", "Ga", "Ga", "Ga", "Ga", "Ga", "Ga", "Ga", "Ga", "Ga", "Ga", "C", "C", "C", "C", "C", "C", "C", "C", "C", "Si", "Si", "Si", "Si", "Si", "Si", "Si", "Si", "Si", "C", "C", "C", "C", "C", "C", "C", "C", "C", "Si", "Si", "Si", "Si", "Si", "Si", "Si", "Si", "Si", "C", "C", "C", "C", "C", "C", "C", "C", "C", "Si", "Si", "Si", "Si", "Si", "Si", "Si", "Si", "Si", "C", "C", "C", "C", "C", "C", "C", "C", "C", "Si", "Si", "Si", "Si", "Si", "Si", "Si", "Si", "Si", "C", "C", "C", "C", "C", "C", "C", "C", "C", "Si", "Si", "Si", "Si", "Si", "Si", "Si", "Si", "Si", "C", "C", "C", "C", "C", "C", "C", "C", "C", "Si", "Si", "Si", "Si", "Si", "Si", "Si", "Si", "Si", "C", "C", "C", "C", "C", "C", "C", "C", "C", "Si", "Si", "Si", "Si", "Si", "Si", "Si", "Si", "Si", "C", "C", "C", "C", "C", "C", "C", "C", "C", "Si", "Si", "Si", "Si", "Si", "Si", "Si", "Si", "Si", "C", "C", "C", "C", "C", "C", "C", "C", "C", "Si", "Si", "Si", "Si", "Si", "Si", "Si", "Si", "Si", "Ga", "Ga", "Ga", "Ga", "Ga", "Ga", "Ga", "Ga", "Ga", "Ga", "Ga", "Ga", "Ga", "Ga", "Ga", "Ga", "Ga", "Ga", "Ga", "Ga", "Ga", "Ga", "Ga", "Ga", "Ga", "Ga", "Ga", "Ga", "Ga", "Ga", "Ga", "Ga", "Ga"], "cartesian_positions_angstrom": [[-1.754, 5.612, -14.197], [-0.334, 3.481, -14.122], [5.899, 1.909, -14.129], [3.153, 1.74, -13.977], [4.189, 6.524, -14.102], [0.181, 7.478, -14.158], [0.406, 5.425, -12.417], [1.922, 7.835, -12.351], [-1.884, 7.819, -12.372], [5.89, 5.377, -12.327], [-1.518, 2.273, -12.34], [1.514, 2.79, -12.394], [4.566, 3.072, -12.314], [0.091, 0.149, -12.322], [3.012, 5.189, -12.35], [1.552, 7.982, -10.372], [-1.547, 7.975, -10.391], [0.01, 5.332, -10.425], [4.612, 2.674, -10.357], [-1.546, 2.647, -10.384], [6.13, 5.336, -10.346], [1.526, 2.673, -10.381], [3.088, 5.328, -10.324], [0.008, -0.0, -10.315], [0.001, 7.102, -9.813], [-1.535, 4.439, -9.839], [6.145, 1.769, -9.785], [3.07, 1.771, -9.81], [3.087, 7.1, -9.744], [-3.078, 7.104, -9.738], [4.609, 4.44, -9.723], [1.539, 4.445, -9.764], [-0.002, 1.777, -9.755], [0.0, 7.1, -7.897], [-1.535, 4.438, -7.91], [6.149, 1.772, -7.881], [3.07, 1.773, -7.893], [3.076, 7.104, -7.852], [-3.073, 7.101, -7.852], [4.614, 4.439, -7.843], [1.533, 4.44, -7.87], [-0.001, 1.782, -7.863], [4.61, 0.885, -7.261], [-1.532, 6.21, -7.257], [6.159, 3.549, -7.254], [1.534, 6.218, -7.247], [3.072, 3.546, -7.246], [1.539, 0.89, -7.244], [7.686, 0.89, -7.243], [-0.005, 3.556, -7.25], [4.614, 6.216, -7.229], [1.536, 6.215, -5.347], [4.612, 0.886, -5.356], [3.074, 3.548, -5.347], [4.614, 6.215, -5.337], [7.689, 0.889, -5.345], [6.156, 3.55, -5.351], [-1.535, 6.212, -5.353], [1.538, 0.888, -5.346], [-0.002, 3.553, -5.349], [3.075, 7.104, -4.727], [6.151, 1.775, -4.731], [4.615, 4.437, -4.73], [-3.073, 7.102, -4.729], [-0.0, 1.777, -4.729], [-1.537, 4.439, -4.728], [-0.001, 7.103, -4.73], [3.076, 1.774, -4.729], [1.536, 4.439, -4.729], [3.076, 7.103, -2.836], [6.152, 1.776, -2.836], [4.614, 4.44, -2.836], [-3.076, 7.103, -2.836], [0.0, 1.776, -2.836], [-1.538, 4.44, -2.836], [0.0, 7.103, -2.836], [3.076, 1.776, -2.836], [1.538, 4.44, -2.836], [0.0, 0.0, -2.205], [7.69, 2.664, -2.205], [6.152, 5.327, -2.205], [-1.538, 7.991, -2.205], [1.538, 2.664, -2.205], [0.0, 5.327, -2.205], [1.538, 7.991, -2.205], [4.614, 2.664, -2.205], [3.076, 5.327, -2.205], [0.0, 0.0, -0.312], [7.69, 2.664, -0.312], [6.152, 5.327, -0.312], [-1.538, 7.991, -0.312], [1.538, 2.664, -0.312], [0.0, 5.327, -0.312], [1.538, 7.991, -0.312], [4.614, 2.664, -0.312], [3.076, 5.327, -0.312], [3.076, 7.103, 0.312], [6.152, 1.776, 0.312], [4.614, 4.44, 0.312], [-3.076, 7.103, 0.312], [0.0, 1.776, 0.312], [-1.538, 4.44, 0.312], [0.0, 7.103, 0.312], [3.076, 1.776, 0.312], [1.538, 4.44, 0.312], [3.076, 7.103, 2.199], [6.152, 1.776, 2.199], [4.614, 4.44, 2.199], [-3.076, 7.103, 2.199], [0.0, 1.776, 2.199], [-1.538, 4.44, 2.199], [0.0, 7.103, 2.199], [3.076, 1.776, 2.199], [1.538, 4.44, 2.199], [1.538, 6.215, 2.83], [4.614, 0.888, 2.83], [3.076, 3.552, 2.83], [4.614, 6.215, 2.83], [7.69, 0.888, 2.83], [6.152, 3.552, 2.83], [-1.538, 6.215, 2.83], [1.538, 0.888, 2.83], [0.0, 3.552, 2.83], [1.542, 6.214, 4.73], [4.617, 0.885, 4.73], [3.078, 3.549, 4.727], [4.614, 6.213, 4.73], [7.692, 0.886, 4.732], [6.153, 3.549, 4.729], [-1.538, 6.212, 4.733], [1.539, 0.887, 4.731], [0.004, 3.548, 4.732], [3.08, 7.103, 5.354], [6.154, 1.774, 5.351], [4.615, 4.437, 5.347], [-3.078, 7.103, 5.351], [0.001, 1.772, 5.355], [-1.536, 4.434, 5.349], [0.003, 7.1, 5.347], [3.079, 1.774, 5.347], [1.543, 4.438, 5.349], [0.003, 7.098, 7.241], [3.082, 7.104, 7.254], [3.081, 1.773, 7.241], [1.546, 4.437, 7.243], [6.153, 1.772, 7.25], [4.616, 4.436, 7.241], [-3.08, 7.102, 7.249], [-1.536, 4.43, 7.244], [0.002, 1.77, 7.258], [1.541, 7.986, 7.874], [-1.538, 7.987, 7.861], [3.085, 5.328, 7.877], [0.004, 5.318, 7.859], [4.616, 2.664, 7.874], [1.545, 2.662, 7.87], [6.153, 5.323, 7.863], [-1.538, 2.655, 7.881], [-4.614, 7.988, 7.899], [-1.539, 7.985, 9.756], [6.152, -0.008, 9.778], [3.093, 5.332, 9.782], [0.005, 5.307, 9.76], [4.614, 2.666, 9.782], [1.551, 2.663, 9.769], [-1.541, 2.646, 9.805], [6.156, 5.32, 9.757], [-4.616, 7.991, 9.841], [-0.005, 7.086, 10.359], [3.082, 1.769, 10.399], [3.06, 7.093, 10.457], [6.132, 1.763, 10.418], [1.564, 4.439, 10.397], [4.628, 4.44, 10.418], [-1.545, 4.433, 10.377], [-3.062, 7.084, 10.401], [0.021, 1.79, 10.423], [-0.166, 6.989, 12.78], [3.044, 1.41, 12.804], [5.973, 1.457, 12.87], [4.977, 4.569, 12.888], [2.629, 7.108, 12.948], [-2.8, 7.04, 12.823], [1.302, 4.692, 12.794], [-1.464, 4.488, 12.828], [0.251, 2.249, 12.83], [6.787, 3.02, 14.776], [5.007, 7.156, 14.82], [2.0, 2.955, 14.694], [0.678, 7.405, 15.14], [3.222, 5.219, 14.592], [4.396, 1.776, 14.988], [-1.542, 5.86, 14.986], [-0.312, 1.51, 15.107], [7.6, 1.723, 17.177], [4.246, 5.582, 16.942], [2.923, 1.422, 17.068], [-0.062, 5.482, 17.076], [2.21, 7.26, 17.062], [5.298, 3.317, 16.993], [-2.709, 7.065, 17.038], [0.769, 3.11, 17.011], [6.812, 3.174, 19.232], [5.041, 7.214, 19.161], [2.356, 3.358, 19.064], [0.349, 7.288, 19.042], [2.815, 5.865, 19.231], [4.427, 1.836, 19.083], [-1.797, 5.631, 19.223], [0.061, 1.737, 19.344]]}}], "notes_on_the_results": {"notes": ["in cell 3 the thin contact has sheared, changed its structure or lost its order, as most atoms in its middle have left its crystal's sites, and the interface energy includes what that gained"]}, "run_times": ["structure search with the learned potential PET-MAD, 3 runs (210 to 218 atoms): 978 to 1,044 s each on 16 vCPUs (AMD EPYC).", "r²SCAN relaxation in our DFT code, 3 runs (210 to 218 atoms): 149 to 234 s each on 16 vCPUs (AMD EPYC).", "r²SCAN single point in our DFT code (218 atoms): 911 s on 16 vCPUs (AMD EPYC).", "r²SCAN single point in our DFT code, 2 runs (210 to 214 atoms): 471 to 528 s each on 16 vCPUs (Intel Xeon)."]}